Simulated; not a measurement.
{"formula": "PaIrAl5", "space_group": "P4/mmm", "property": "Mössbauer parameters", "of": {"nucleus": "193Ir"}, "method": {"name": "r²SCAN", "program": "dft", "known_error": "These runs use's own PAW data, which differ from the ground state's."}, "notes": ["Spin–orbit coupling is left out, which can move the gradients at and beside Pa and Ir. In our tests it moved some heavy elements' by next to nothing, and Bi's in Bi₂Se₃ by over half.", "The remaining notes are on the crystal's structure and ground state.", "Few compounds of Pa have been made, so a missing competing phase is likelier than usual.", "DFT can miss strong correlation in the 5f bands of protactinium, so the real states at the Fermi level may be quite different."], "structure": {"cell": {"a": 4.301, "c": 6.914}, "sites": [["Pa", "1a", 0, 0, 0], ["Ir", "1b", 0, 0, 0.5], ["Al", "1c", 0.5, 0.5, 0], ["Al", "4i", 0, 0.5, 0.3054]], "relaxed_in": "r²SCAN", "starting_structure": "a calculated one from the Alexandria database"}, "values": {"sites": {"Ir": {"isomer_shift_mm_per_s": 0.73, "quadrupole_splitting_mm_per_s": -0.76, "Vzz_1e21_V_per_m2": -4.96, "asymmetry": 0, "Vzz_axis": "along c"}}}, "ground_state": {"method": "r²SCAN", "program": "dft", "energy_above_hull_meV_per_atom": 0, "magnetic_order": "none"}, "notes_on_the_results": {"notes": ["The parameters are for atoms at rest. Velocities are for the γ ray of 73 keV. The splitting has the sign of eQVzz, for the ground level's tabulated quadrupole moment Q of +751 mb (Stone, IAEA, INDC(NDS)-0833, 2021).", "By Löwdin's projections in the DFT code, Ir's d orbitals hold 8.15 electrons, and dxy + dx²−y² − (dxz + dyz)/2 − dz² is +0.03, with z along the axis of Vzz. These counts move charge from anions to cations, so they compare only between sites with like neighbours, and to about 0.03 electron. A positive imbalance makes Vzz more positive, but uneven p orbitals, which aren't counted, often outweigh it.", "The isomer shift is against Ir metal, from the density at the nucleus by a straight line that is fitted to the measured shifts of 7 sites. So few sites make the known error itself unsure, and five of them are complex ions, which we calculated in salts of our own choice."]}, "run_times": {"this_property": ["r²SCAN single point with electric field gradients (7 atoms, 3,072 k-points): 62 s on 4 vCPUs (Intel Xeon).", "r²SCAN single point with electric field gradients on a coarser k-mesh as a check (7 atoms, 1,440 k-points): 60 s on 4 vCPUs (Intel Xeon).", "r²SCAN single point (7 atoms, 640 k-points): 23 s on 4 vCPUs (Intel Xeon).", "Together these used 9.7 vCPU-minutes."]}}